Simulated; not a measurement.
{"formula": "Li2MnCl6", "space_group": "P2_1/c", "property": "magnetic ground state among collinear orders", "method": {"name": "r²SCAN+U (U = 1.7 eV on Mn)", "program": "dft", "known_error": "On oxides and halides with a U in our tests, it told rightly whether a magnet has a net moment or is an antiferromagnet in 158 of 184, missed measured ordered moments by 0.3 μB on average, and gave an order to 10 of 11 that really have none. Its competing phases and elements may have used any of our builds. Put on one zero, their energies agreed within 0.13 meV per atom in nine of ten, but about one magnetic run in fifty ended in another state."}, "notes": ["The moments are spins alone, and a site's is that within a sphere whose radius is about 0.4 of its atom's shortest bond.", "A label such as Cl1 counts that element's sites, in the structure's order.", "In our tests on five chlorides and bromides, the gap in r²SCAN with a U was up to 1.5 eV too narrow."], "caution": "Some of these results are doubtful; see the notes after them.", "structure": {"cell": {"a": 6.109, "b": 6.634, "c": 11.266, "beta": 121.28}, "sites": [["Li", "4e", 0.3452, 0.134, 0.839], ["Mn", "2a", 0, 0, 0], ["Cl", "4e", 0.0979, 0.2093, 0.4296], ["Cl", "4e", 0.2444, 0.6791, 0.4364], ["Cl", "4e", 0.3567, 0.0431, 0.2198]], "relaxed_in": "r²SCAN+U (U = 1.7 eV on Mn)", "starting_structure": "a calculated one from the Alexandria database"}, "values": {"magnetic_order": "ferromagnetic", "kind_of_order_is_decided_in_this_method": true, "net_moment_μB_per_formula_unit": 3.0, "magnetisation_T": 0.18, "site_moments_μB": {"Mn": 3.17, "Cl1": -0.05, "Cl2": -0.06, "Cl3": -0.06}, "list_of_orders": [{"order": "parallel spins", "energy_meV_per_magnetic_atom": 0}, {"order": "spins opposed in none of the Mn–Mn pairs at 6.11 Å, 1/4 at 6.54 Å and half at 6.63 Å", "energy_meV_per_magnetic_atom": 1.4}, {"order": "spins opposed in none of the Mn–Mn pairs at 6.11 Å, half at 6.54 Å and none at 6.63 Å", "energy_meV_per_magnetic_atom": 1.9}, {"order": "spins opposed in none of the Mn–Mn pairs at 6.11 Å, half at 6.54 Å and all at 6.63 Å", "energy_meV_per_magnetic_atom": 2.7}, {"order": "spins opposed in all of the Mn–Mn pairs at 6.11 Å, all at 6.54 Å and none at 6.63 Å", "energy_meV_per_magnetic_atom": 3.6}]}, "ground_state": {"method": "r²SCAN+U", "program": "dft", "energy_above_hull_meV_per_atom": 37}, "notes_on_the_results": {"notes": ["By their coarse meshes of k-points, the list's energies can be several meV off.", "Another structure of this formula, one built by analogy with a form of Ag₂ReCl₆, in space group R-3, lies 36 meV per atom below the crystal.", "This is the lowest state found from nine collinear starts. The list's distances and energies, per Mn, are from rougher runs with fewer k-points, on the structure relaxed from parallel spins. With the full k-points, and relaxed only where that promised a gain, the best other state of short period (spins opposed in all of the pairs at 6.11 Å, all at 6.54 Å and none at 6.63 Å) lies 3.5 meV per Mn higher. An order that turns over less often, as with two layers up and two down, or unevenly, as with one spin in four, lies closer to parallel spins, at +1.4 meV per Mn with the full k-points, but isn't counted as the best other state. At least one more order whose period is longer than the shortest in its direction lies closer too, and isn't counted either. The list leaves out further states, from +3.6 up."]}}